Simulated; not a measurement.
{"formula": "FeAs4", "space_group": "C222_1", "property": "point defect", "of": {"defect": "As vacancy", "site": ["As", "8c", 0.2189, 0.4772, 0.7022]}, "method": {"name": "DD-RSH-CAM supercell at one k-point, with the atoms held where r²SCAN left them after a search in PBEsol, and corrected for its size", "program": "VASP 6.6.1, with our DFT code for the band gap and the permittivities, and pydefect 0.10.1 for the correction"}, "notes": ["VASP then ran DD-RSH-CAM on four of the defect's structures and on the perfect cell, with the atoms held. Those are the states that were stable in r²SCAN or might become so, and the hybrid hasn't tested any other charge. The valence-band top is the perfect cell's highest level, moved by r²SCAN's step from its k-point to the true top, and the gap of 1.1 eV is DD-RSH-CAM's by our DFT code. DD-RSH-CAM's share of exact exchange falls from 100% at short range to 4% at long range, which is the inverse of the crystal's electronic permittivity, and is half way between at 0.4 Å. Where a band edge is made of d levels whose shell isn't full, DD-RSH-CAM's gap can be far too wide: by 1 to 3 eV in the monoxides from MnO to NiO (Liu et al., 2020, J. Phys.: Condens. Matter 32, 015502). In our tests it is 0.7 eV too wide in TiO₂, whose shell is empty, and in LiCoO₂, whose cobalt has no moment, it is 6.5 eV where HSE06 gives 4.2.", "The remaining notes are on the crystal's structure and ground state.", "r²SCAN puts the magnetic metals Cr, Fe and Co too low in energy beside many of their compounds, so one that has been made can seem unstable, most of all where that element is among its competing phases."], "caution": "Some of these results are doubtful; see the notes after them.", "values": {"host_band_gap_eV": 1.1, "stable_charges": null, "transition_levels": null}, "structure": {"cell": {"a": 5.389, "b": 10.97, "c": 5.931}, "sites": [["Fe", "4b", 0, 0.1787, 0.25], ["As", "8c", 0.1815, 0.1881, 0.6242], ["As", "8c", 0.2189, 0.4772, 0.7022]], "relaxed_in": "r²SCAN", "starting_structure": "a calculated one from the Alexandria database"}, "ground_state": {"method": "r²SCAN", "program": "our DFT code", "energy_above_hull_meV_per_atom": 30, "magnetic_order": "none"}, "notes_on_the_results": {"notes": ["Charges from +3 to −3 were calculated, in a supercell of 60 atoms whose images lie 11.0 Å apart. There, at one mean-value k-point, away from Γ, VASP relaxed 21 defect structures with PBEsol, and then, with r²SCAN, the best at each charge that the defect held. A relaxation stops, often at its first step in the second functional, once it is predicted to gain under 4 meV more in the first or 8 meV in the second, and that gain is counted. One that runs out of steps may have up to 50 meV left. The size correction (after Kumagai and Oba) uses a static permittivity of 28 to 33 by axis. Of two sites it is on the one that is lowest at a charge of +1, by 0.94 eV in PBEsol. Its other charges were started only there, and on another site its levels may differ.", "The defect seems to be neutral at every Fermi level, with no level found in the gap. No positive state was found to be stable in the gap. No negative state was found to be stable in the gap (though the crossing (0/−2) lies only 0.45 eV inside the conduction band).", "Counting from the valence-band top, the study from r²SCAN's energies, in HSE06's gap of 1.5 eV, has (0/−1) at 0.25 eV; (−1/−2) at 1.07 eV. That puts (0/−1) 1.25 eV and (−1/−2) 0.43 eV below HSE06's conduction-band bottom.", "At a charge of 0, with one unpaired electron and 78% of the atoms' spin on two Fe, its nearest Fe (at first 2.30 Å away) moves by under 0.05 Å on average, and its 3 nearest As (at first 2.43 to 2.59 Å away) move by up to 0.3 Å outwards and 0.2 Å inwards.", "At a charge of 0, DD-RSH-CAM leaves a force of 1.4 eV/Å, net of any in the perfect cell, on an atom, so that state might gain up to some tenths of an eV by relaxing.", "At a charge of 0 the host's own atoms have taken moments in the hybrid, which the runs without spin lack. That can make it far too stable, so these levels and energies can't be trusted. This method has missed carriers that trap themselves on low-spin Co in its oxides, so it may miss one on Fe here, and a level near a band edge may in truth be deeper.", "In our runs such a defect very seldom keeps an odd electron at every Fermi level, so another stable charge and its level may well have been missed.", "The remaining notes are on the crystal's structure and ground state.", "Another structure of this formula, one built by analogy with a form of FeP₄, in space group C2/c, lies 13 meV per atom below the crystal.", "At its size, the gap in r²SCAN is typically 20 to 40% too narrow, by our tests, and can be under half the real one."], "on_the_method": {"known_error": "This sort of defect wasn't checked systematically, but donors' levels deeper than 0.1 eV were 0.4 eV from measured ones on average, and anion vacancies' 0.2 eV."}}, "run_times": {"this_property": ["Our DFT code, r²SCAN DFPT permittivity and Born charges with their ground state (10 atoms, 240 k-points, further k-points of its own for the field's response): 88 s on 16 vCPUs (Intel Xeon).", "Our DFT code, RPA@r²SCAN dielectric matrix at one q-point with its ground state (10 atoms, 4 k-points, 731 empty bands, 150 eV screening cutoff): 20 s on 16 vCPUs (Intel Xeon).", "Our DFT code, DD-RSH-CAM single point (10 atoms, 90 k-points): 2.1 min on 16 vCPUs (Intel Xeon).", "Our DFT code, DD-RSH-CAM's screened stand-in single point with band energies (10 atoms, 90 k-points, bands at 10 k-points): 5.3 min on 16 vCPUs (Intel Xeon).", "Our DFT code, r²SCAN single point (10 atoms, 72 k-points): 19 s on 4 vCPUs (Intel Xeon).", "Our DFT code, HSE06 single point with band energies (10 atoms, 90 k-points, bands at 10 k-points): 3.8 min on 16 vCPUs (Intel Xeon).", "Our DFT code, r²SCAN single point with band energies (10 atoms, 135 k-points, bands at 4 k-points): 19 s on 4 vCPUs (Intel Xeon).", "Our DFT code, r²SCAN DFPT Γ-point phonons, permittivity and Born charges with their ground state (10 atoms, 240 k-points, further k-points of its own for the field's response): 72 s on 16 vCPUs (Intel Xeon).", "pydefect, finite-size charge corrections, 26 runs: 1 to 4 s each on 4 vCPUs, summing to 64 s.", "Its runs, timed or not, include those on the perfect crystal, and the semilocal search for the defect's structures."]}}